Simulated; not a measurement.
{"formula": "Ce3Cu4Ge4", "space_group": "Immm", "property": "Bader charges", "method": {"name": "r²SCAN, with Bader's analysis of the density", "program": "our DFT code", "known_error": "In our tests on over 100 crystals, our DFT code's and VASP's mean charges of an element differed by 0.01 e in the median, and by about 0.3 e at most, in perchlorates, where our DFT code's match a calculation with all the electrons."}, "notes": ["Sites are numbered by element in the order of the structure's list, and are given only where an element's atoms differ by 0.05 e or more.", "A Bader charge is not an oxidation state: in a salt it's usually smaller, and in an alloy it also counts how the atoms share the space.", "Our own script averages the atoms' charges, and gives any maximum of the density on a bond between two like atoms of a non-metal or metalloid to those atoms.", "Electrons between the atoms, as in an electride, count as an atom's unless the density has a maximum there.", "The remaining notes are on the crystal's structure and ground state.", "r²SCAN leaves the 4f electron of trivalent Ce at the Fermi level, which can make an insulator a metal. A partly filled 4f shell has several states in r²SCAN, and a calculation can end in one that is up to 0.1 eV per atom above the lowest.", "r²SCAN can give a metal moments that are too large, or that the real one lacks, and can choose the wrong order."], "caution": "The crystal's structure or ground state is in some doubt; see the notes after the results.", "structure": {"cell": {"a": 4.357, "b": 6.686, "c": 14.253}, "sites": [["Ce", "2a", 0, 0, 0], ["Ce", "4j", 0.5, 0, 0.3651], ["Cu", "8l", 0, 0.3155, 0.3354], ["Ge", "4h", 0, 0.1869, 0.5], ["Ge", "4i", 0, 0, 0.2162]], "relaxed_in": "r²SCAN", "starting_structure": "a calculated one from the Materials Project"}, "values": {"mean_charges_e": {"Ce": 1.45, "Cu": -0.2, "Ge": -0.89}, "charges_of_unlike_sites_e": {"Ge1": -0.98, "Ge2": -0.79}, "mean_basin_volumes_Å3": {"Ce": 20.4, "Cu": 14.9, "Ge": 21.7}}, "ground_state": {"method": "r²SCAN", "program": "our DFT code", "energy_above_hull_meV_per_atom": 24, "magnetic_order": "antiferromagnetic", "kind_of_order_is_decided_in_this_method": false}, "notes_on_the_results": {"notes": ["The remaining notes are on the crystal's structure and ground state.", "Another structure of this formula, one from OQMD in space group Immm too but with its atoms arranged differently, lies 22 meV per atom below the crystal.", "The magnetic order is undecided, since the states that were compared may fill their orbitals differently."]}, "run_times": {"this_property": ["Our DFT code, r²SCAN single point with Bader charges (22 atoms, 240 k-points, spin-polarised): 15 min on 32 vCPUs (Intel Xeon)."]}}